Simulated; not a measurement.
{"formula": "Mg16PtZn12", "space_group": "Cm", "property": "plasma frequency and Fermi velocity", "method": {"name": "r²SCAN", "program": "The DFT code and BoltzTraP2 26.3.1", "known_error": "In our tests on 28 metals, its plasma frequencies missed the measured ones by 13% in the median and were mostly too high, most of all in the magnets Fe and FeSn, at 1.7 and 2.6 times the measured."}, "notes": ["BoltzTraP2 interpolated the bands from 2373 irreducible k-points. The sums over the Fermi surface are at 300 K, without spin–orbit coupling. The plasma frequency is Drude's, unscreened. All electrons are taken to have one mean free path λ, which isn't calculated. Correlations that make electrons heavier are left out."], "structure": {"cell": {"a": 10.161, "b": 13.898, "c": 8.807, "beta": 123.98}, "sites": [["Mg", "2a", 0, 0, 0], ["Mg", "2a", 0.0623, 0, 0.6872], ["Mg", "2a", 0.3264, 0, 0.3501], ["Mg", "2a", 0.6086, 0, 0.3224], ["Mg", "4b", 0.0246, 0.2994, 0.3324], ["Mg", "4b", 0.0313, 0.3818, 0.995], ["Mg", "4b", 0.2163, 0.1887, 0.6933], ["Mg", "4b", 0.3223, 0.3193, 0.0086], ["Mg", "4b", 0.3481, 0.3451, 0.4171], ["Mg", "4b", 0.464, 0.1546, 0.6192], ["Pt", "2a", 0.3309, 0, 0.668], ["Zn", "2a", 0.6507, 0, 0.8326], ["Zn", "2a", 0.8134, 0, 0.185], ["Zn", "4b", 0.0162, 0.1876, 0.835], ["Zn", "4b", 0.0857, 0.093, 0.3663], ["Zn", "4b", 0.1794, 0.191, 0.1954], ["Zn", "4b", 0.2532, 0.4022, 0.6584], ["Zn", "4b", 0.2835, 0.0933, 0.0335]], "relaxed_in": "r²SCAN", "starting_structure": "a calculated one from the Alexandria database"}, "values": {"plasma_frequency_eV": 4.08, "rms_fermi_velocity_1e5_m_per_s": 6.17, "resistivity_times_mean_free_path_1e-16_ohm_m2": 20.0, "lowest_plasma_frequency_eV": 3.81, "highest_plasma_frequency_eV": 4.23, "resistivity_times_mean_free_path_along_best_axis_1e-16_ohm_m2": 18.8, "resistivity_times_mean_free_path_along_worst_axis_1e-16_ohm_m2": 22.4}, "ground_state": {"method": "r²SCAN", "program": "dft", "energy_above_hull_meV_per_atom": 41, "magnetic_order": "none"}, "notes_on_the_results": {"notes": ["The plasma frequency is 4.23 eV at 3° from [10−1], 4.17 along b and 3.81 at 6° from [101], with a root mean square of 4.08. On their own k-mesh, these sums have 0.30 states per eV and atom at the Fermi level.", "The resistivity times λ is 18.8 × 10⁻¹⁶ Ω m² at 5° from [10−1], 19.2 along b and 22.4 at 5° from [101], with a harmonic mean of 20.0."]}, "run_times": {"this_property": ["r²SCAN single point with band energies, 11 runs (29 atoms, 96 k-points): from 43 s (bands at 145 k-points) to 7.5 min (bands at 904 k-points) on 16 vCPUs, summing to 39 min.", "BoltzTraP2, band interpolation and Boltzmann transport, 5 runs (29 atoms): from 4 s (14 bands, 54 irreducible k-points) to 37 s (15 bands, 2,373 irreducible k-points) on 4 vCPUs (AMD EPYC), summing to 62 s.", "Together these used 10 vCPU-hours."]}}